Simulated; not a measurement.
{"material": "amorphous Ho₀.₉Ti₀.₁O₁.₅₅ on Ge", "family": "amorphous insulators on silicon, germanium and other cubic channels", "design": {"channel": "Ge", "host": "Ho", "guest": "Ti", "share": 0.1, "nitrogen": 0}, "what": "one periodic stack of amorphous Ho₀.₉Ti₀.₁O₁.₅₅ and Ge(001), with two interfaces", "formula": "Ho42Ti5Ge88O89", "method": "A stack is periodic, with two abrupt interfaces on Ge(001), and has no native oxide, interlayer, hydrogen or fixed charge. The insulator has just enough extra anions to take the electrons of the faces' cut bonds. The insulator was melted and quenched between the faces by the learned potential PET-MAD, with every mass set to 25 u, under restraints that keep the channel whole, its back bonds free of anions, the anions apart and the film unpolarised. Then r²SCAN relaxed it for up to about eight steps at one k-point, with the channel's inner planes held, and lined up the two sides by the potentials at their atoms. The insulator's edges are medians over 6 cells of the glass alone, which PET-MAD quenched and r²SCAN relaxed. They are from PBE0 with 1/ε∞ of exact exchange, in one snapshot of PET-MAD's zero-point and 300 K vibrations. The channel's edges are HSE06's at r²SCAN's lattice, with the valence edge raised as spin–orbit coupling raises r²SCAN's. The code is our DFT code, but for the channel's lattice and spin–orbit shift and the glass's ε∞, which are VASP's.", "check_against_measurements": {"summary": "This method failed its check, against internal photoemission from one group on 12 channels and photoemission from seven groups on silicon. Between channels, a change in the insulator's conduction edge over the channel's valence edge was 0.68 eV off (root mean square), where 0.5 was allowed and predicting no change gives 0.70. A change of insulator was 0.69 eV off for electrons, against 0.64, and 0.87 for holes, against 0.92. Without silica, both were about twice as far off as predicting no change. Against internal photoemission, the conduction edges of insulators other than silica lay 0.5 eV too low on silicon, on average, and 0.5 eV too high on germanium. Barriers for holes were 0.7 eV too high on average, and Al₂O₃'s and HfO₂'s on silicon 0.9 to 2.3 eV too high. Nine of the alloy channels weren't compared, SiGe among them. The channel's gap, which the barrier for electrons subtracts, is unchecked, as are the density, the permittivity and the bonds.", "properties": {}}, "known_limit": "Where our DFT code holds a lanthanide's 4f shell in the core, it uses pslibrary's PAW files with an added f projector. That projector was set by agreement with VASP, so a repeat in VASP isn't wholly independent.", "caveats": ["The potential feels no long-range field, and it sets where the ions near the interface end up, and so the interface's dipole. Melting eight pairs again in r²SCAN moved their mean barriers by up to 0.7 eV, and the standard errors leave that out.", "A stack has a gap if r²SCAN gives it over 0.3 eV at its one k-point. The others are averaged in, and the mean is unsound if they are the majority.", "The learned potential treated Ho as Y. DFT has Ho with its 4f shell in the core, so the edges leave out any 4f levels.", "By our own rule, a cell is partly crystallised if its cations' strongest Bragg peak is over half a perfect crystal's. Glassy ones have 0.15 to 0.4 of it, and some lie between.", "The hybrid's gaps of these glasses can miss those of real films by about 2 eV either way. Silica's is 9.9 eV against a measured 8.9 (Afanas'ev and Stesmans, 2000)."], "this_stack": {"electron_barrier_ev": 2.385, "hole_barrier_ev": 2.755, "r2scan_gap_at_one_k_point_ev": 0.745}, "mean_of_all_stacks": {"electron_barrier_ev": 2.555, "hole_barrier_ev": 2.584, "percent_with_a_gap": 90.0}, "partly_crystallised": false, "strongest_bragg_peak_of_the_cations": 0.212, "mean_atom_of_the_channel_faces": {"bonds_to_insulator_anions": 2.125, "bonds_to_insulator_cations": 0.0, "bonds_along_the_face": 0.0, "share_with_under_four_bonds": 0.0}, "largest_force_left_ev_angstrom": 0.108, "quench_ps": 13.8, "structure_from_learned_potential": {"lattice_angstrom": [[11.361, 0.0, 0.0], [0.0, 11.361, 0.0], [0.0, 0.0, 32.777]], "sites_fractional": [["Ge", 0.9686, 0.9975, 0.4363], ["Ge", 0.2556, 0.2662, 0.426], ["Ge", 0.9746, 0.4919, 0.4548], ["Ge", 0.2578, 0.7641, 0.4389], ["Ge", 0.4531, 0.9919, 0.4309], ["Ge", 0.78, 0.2595, 0.4381], ["Ge", 0.4677, 0.4845, 0.4366], ["Ge", 0.7547, 0.7739, 0.4293], ["Ge", 0.1065, 0.3918, 0.3921], ["Ge", 0.3638, 0.1287, 0.3837], ["Ge", 0.1126, 0.8735, 0.3958], ["Ge", 0.3662, 0.6276, 0.3914], ["Ge", 0.6297, 0.3775, 0.3974], ["Ge", 0.8748, 0.131, 0.3874], ["Ge", 0.6112, 0.8851, 0.3894], ["Ge", 0.8766, 0.6146, 0.3955], ["Ge", 0.0041, 0.2535, 0.3463], ["Ge", 0.2385, 0.9925, 0.3471], ["Ge", 0.997, 0.745, 0.3497], ["Ge", 0.2447, 0.4992, 0.3473], ["Ge", 0.5069, 0.2536, 0.3485], ["Ge", 0.7463, 0.003, 0.3466], ["Ge", 0.4968, 0.7479, 0.3475], ["Ge", 0.7478, 0.5, 0.3494], ["Ge", 0.125, 0.125, 0.3033], ["Ge", 0.375, 0.375, 0.3033], ["Ge", 0.125, 0.625, 0.3033], ["Ge", 0.375, 0.875, 0.3033], ["Ge", 0.625, 0.125, 0.3033], ["Ge", 0.875, 0.375, 0.3033], ["Ge", 0.625, 0.625, 0.3033], ["Ge", 0.875, 0.875, 0.3033], ["Ge", 0.0, 0.0, 0.26], ["Ge", 0.25, 0.25, 0.26], ["Ge", 0.0, 0.5, 0.26], ["Ge", 0.25, 0.75, 0.26], ["Ge", 0.5, 0.0, 0.26], ["Ge", 0.75, 0.25, 0.26], ["Ge", 0.5, 0.5, 0.26], ["Ge", 0.75, 0.75, 0.26], ["Ge", 0.125, 0.375, 0.2166], ["Ge", 0.375, 0.125, 0.2166], ["Ge", 0.125, 0.875, 0.2166], ["Ge", 0.375, 0.625, 0.2166], ["Ge", 0.625, 0.375, 0.2166], ["Ge", 0.875, 0.125, 0.2166], ["Ge", 0.625, 0.875, 0.2166], ["Ge", 0.875, 0.625, 0.2166], ["Ge", 0.0, 0.25, 0.1733], ["Ge", 0.25, 0.0, 0.1733], ["Ge", 0.0, 0.75, 0.1733], ["Ge", 0.25, 0.5, 0.1733], ["Ge", 0.5, 0.25, 0.1733], ["Ge", 0.75, 0.0, 0.1733], ["Ge", 0.5, 0.75, 0.1733], ["Ge", 0.75, 0.5, 0.1733], ["Ge", 0.125, 0.125, 0.13], ["Ge", 0.375, 0.375, 0.13], ["Ge", 0.125, 0.625, 0.13], ["Ge", 0.375, 0.875, 0.13], ["Ge", 0.625, 0.125, 0.13], ["Ge", 0.875, 0.375, 0.13], ["Ge", 0.625, 0.625, 0.13], ["Ge", 0.875, 0.875, 0.13], ["Ge", 0.0062, 0.9953, 0.0843], ["Ge", 0.2549, 0.245, 0.0856], ["Ge", 0.9995, 0.5005, 0.0874], ["Ge", 0.2496, 0.7511, 0.0841], ["Ge", 0.4994, 0.0001, 0.0847], ["Ge", 0.747, 0.254, 0.0886], ["Ge", 0.4976, 0.5058, 0.0842], ["Ge", 0.7556, 0.744, 0.0837], ["Ge", 0.1247, 0.3758, 0.0459], ["Ge", 0.3677, 0.1163, 0.0389], ["Ge", 0.1354, 0.876, 0.0358], ["Ge", 0.3731, 0.6293, 0.0377], ["Ge", 0.6293, 0.3804, 0.044], ["Ge", 0.8765, 0.1318, 0.0481], ["Ge", 0.6299, 0.8707, 0.0412], ["Ge", 0.8811, 0.6142, 0.0395], ["Ge", 0.9826, 0.2689, 0.0041], ["Ge", 0.2778, 0.9671, 0.9806], ["Ge", 0.027, 0.7175, 0.9962], ["Ge", 0.2333, 0.4971, 0.9972], ["Ge", 0.5151, 0.2465, 0.0024], ["Ge", 0.7377, 0.0277, 0.0045], ["Ge", 0.4831, 0.7781, 0.9935], ["Ge", 0.7674, 0.4725, 0.9953], ["O", 0.8932, 0.6099, 0.6568], ["O", 0.7378, 0.0925, 0.8073], ["Ho", 0.1565, 0.5417, 0.9055], ["Ho", 0.8922, 0.7202, 0.779], ["O", 0.5502, 0.5284, 0.596], ["O", 0.7862, 0.9304, 0.5396], ["O", 0.5419, 0.2842, 0.5558], ["O", 0.351, 0.8883, 0.4544], ["Ho", 0.1043, 0.7133, 0.5944], ["O", 0.2479, 0.4195, 0.9497], ["O", 0.8782, 0.8067, 0.8761], ["Ho", 0.6173, 0.2315, 0.8439], ["O", 0.2297, 0.8563, 0.9422], ["O", 0.3809, 0.601, 0.7063], ["O", 0.8912, 0.0384, 0.7439], ["O", 0.6462, 0.1495, 0.7307], ["O", 0.4665, 0.7172, 0.9437], ["O", 0.8474, 0.8943, 0.4527], ["O", 0.1352, 0.6099, 0.9748], ["O", 0.7759, 0.4172, 0.6001], ["Ho", 0.6191, 0.6909, 0.7283], ["O", 0.2754, 0.092, 0.9504], ["Ho", 0.0611, 0.2481, 0.5032], ["O", 0.71, 0.1326, 0.8917], ["Ho", 0.2255, 0.2403, 0.6898], ["O", 0.2838, 0.3444, 0.5385], ["O", 0.9163, 0.286, 0.8734], ["Ti", 0.5097, 0.2323, 0.7456], ["O", 0.1885, 0.041, 0.7066], ["O", 0.7281, 0.1606, 0.4743], ["O", 0.6295, 0.6431, 0.8727], ["O", 0.8589, 0.3487, 0.978], ["Ho", 0.1947, 0.367, 0.5981], ["Ho", 0.7856, 0.9661, 0.8554], ["O", 0.6191, 0.9054, 0.8806], ["O", 0.4833, 0.3202, 0.9559], ["O", 0.577, 0.3142, 0.6374], ["O", 0.8436, 0.5529, 0.8414], ["O", 0.9551, 0.7587, 0.9511], ["O", 0.0354, 0.2824, 0.5664], ["O", 0.4042, 0.1554, 0.7149], ["O", 0.2301, 0.1907, 0.4725], ["O", 0.6515, 0.5724, 0.6773], ["O", 0.3429, 0.3503, 0.6422], ["Ho", 0.3341, 0.9167, 0.5311], ["Ho", 0.8249, 0.9527, 0.6025], ["O", 0.8959, 0.3482, 0.4638], ["O", 0.2235, 0.6012, 0.7835], ["Ho", 0.1012, 0.4355, 0.7783], ["O", 0.0321, 0.1914, 0.9621], ["O", 0.7042, 0.5392, 0.9515], ["Ho", 0.6806, 0.9844, 0.4919], ["O", 0.4637, 0.2134, 0.7983], ["Ti", 0.9402, 0.4409, 0.8647], ["Ho", 0.697, 0.1948, 0.6679], ["Ho", 0.0697, 0.1716, 0.8428], ["O", 0.9957, 0.5558, 0.7433], ["Ho", 0.8533, 0.7458, 0.5227], ["Ti", 0.3241, 0.7569, 0.9069], ["O", 0.3733, 0.3586, 0.4492], ["Ho", 0.1844, 0.9614, 0.6405], ["O", 0.7506, 0.5837, 0.7596], ["Ho", 0.2518, 0.5192, 0.5118], ["O", 0.8155, 0.1391, 0.621], ["O", 0.4614, 0.9472, 0.7905], ["O", 0.1857, 0.5507, 0.5727], ["O", 0.0212, 0.7916, 0.7312], ["Ho", 0.0715, 0.9669, 0.7556], ["Ho", 0.4761, 0.4766, 0.6654], ["Ti", 0.5465, 0.9073, 0.6538], ["Ho", 0.3739, 0.9578, 0.7284], ["O", 0.3447, 0.5963, 0.8952], ["O", 0.2068, 0.8651, 0.578], ["Ho", 0.5287, 0.5268, 0.9139], ["O", 0.4629, 0.1351, 0.8847], ["O", 0.3866, 0.9043, 0.6562], ["Ho", 0.576, 0.0333, 0.9247], ["Ho", 0.4276, 0.1768, 0.6116], ["O", 0.2474, 0.8308, 0.7508], ["Ho", 0.6633, 0.5158, 0.8173], ["O", 0.4545, 0.542, 0.4875], ["O", 0.2441, 0.3755, 0.7417], ["O", 0.1025, 0.4352, 0.4814], ["O", 0.035, 0.8273, 0.81], ["O", 0.3768, 0.0904, 0.5538], ["O", 0.9581, 0.5198, 0.9114], ["Ho", 0.809, 0.6568, 0.9037], ["Ho", 0.5481, 0.7989, 0.8322], ["O", 0.9854, 0.9442, 0.6388], ["Ho", 0.1781, 0.6792, 0.7179], ["O", 0.8283, 0.3097, 0.6967], ["O", 0.494, 0.8325, 0.5386], ["Ho", 0.383, 0.5068, 0.7623], ["O", 0.435, 0.9256, 0.9776], ["O", 0.9659, 0.0436, 0.8829], ["O", 0.2388, 0.2197, 0.8632], ["O", 0.7853, 0.7958, 0.7233], ["O", 0.0918, 0.4562, 0.8478], ["O", 0.6226, 0.1334, 0.9858], ["Ho", 0.8718, 0.1697, 0.9251], ["Ho", 0.0363, 0.8672, 0.9025], ["Ho", 0.7438, 0.6279, 0.6158], ["O", 0.9149, 0.7554, 0.5858], ["O", 0.94, 0.6113, 0.4863], ["O", 0.084, 0.3319, 0.6531], ["O", 0.5216, 0.6344, 0.7873], ["O", 0.5721, 0.0581, 0.6394], ["O", 0.7254, 0.6376, 0.5496], ["Ho", 0.7132, 0.9653, 0.754], ["O", 0.7859, 0.0002, 0.9547], ["Ho", 0.4089, 0.2265, 0.5098], ["O", 0.1321, 0.7484, 0.6575], ["Ho", 0.56, 0.6685, 0.5248], ["Ti", 0.6206, 0.3864, 0.5892], ["Ho", 0.3573, 0.0763, 0.8314], ["Ho", 0.2117, 0.7741, 0.8151], ["Ho", 0.9243, 0.2953, 0.6198], ["O", 0.507, 0.3844, 0.7268], ["O", 0.0054, 0.2675, 0.7881], ["O", 0.5617, 0.4079, 0.8646], ["O", 0.7248, 0.8339, 0.8032], ["Ho", 0.8306, 0.2209, 0.7645], ["O", 0.1647, 0.7266, 0.8829], ["O", 0.6824, 0.8272, 0.6314], ["O", 0.5631, 0.889, 0.7093], ["Ho", 0.93, 0.7925, 0.6756], ["O", 0.2492, 0.139, 0.6293], ["O", 0.6805, 0.7623, 0.4779], ["O", 0.705, 0.3375, 0.796], ["Ho", 0.3259, 0.2447, 0.9207], ["O", 0.0025, 0.0743, 0.4802], ["O", 0.236, 0.7099, 0.4884], ["O", 0.3638, 0.8377, 0.8617], ["O", 0.4953, 0.0551, 0.4781], ["Ho", 0.8373, 0.5007, 0.7069], ["O", 0.1778, 0.0334, 0.8096]]}, "structure_after_r2scan": {"lattice_angstrom": [[11.361, 0.0, 0.0], [0.0, 11.361, 0.0], [0.0, 0.0, 32.777]], "sites_fractional": [["Ge", 0.9769, 0.0039, 0.4338], ["Ge", 0.2607, 0.2648, 0.4269], ["Ge", 0.9838, 0.4987, 0.4547], ["Ge", 0.2679, 0.7666, 0.4409], ["Ge", 0.4673, 0.9896, 0.4336], ["Ge", 0.7892, 0.2684, 0.4381], ["Ge", 0.4682, 0.4806, 0.437], ["Ge", 0.7594, 0.7823, 0.4294], ["Ge", 0.1122, 0.3934, 0.3933], ["Ge", 0.3705, 0.1254, 0.3866], ["Ge", 0.1214, 0.8748, 0.3969], ["Ge", 0.3685, 0.6259, 0.3921], ["Ge", 0.6341, 0.3811, 0.3983], ["Ge", 0.8778, 0.1361, 0.3865], ["Ge", 0.6146, 0.8852, 0.3889], ["Ge", 0.8799, 0.6205, 0.3971], ["Ge", 0.0083, 0.2577, 0.3457], ["Ge", 0.2436, 0.995, 0.3473], ["Ge", 0.0002, 0.748, 0.35], ["Ge", 0.2464, 0.4994, 0.3469], ["Ge", 0.5082, 0.2536, 0.349], ["Ge", 0.7489, 0.0053, 0.3462], ["Ge", 0.4979, 0.7478, 0.3472], ["Ge", 0.7512, 0.5038, 0.3494], ["Ge", 0.125, 0.125, 0.3033], ["Ge", 0.375, 0.375, 0.3033], ["Ge", 0.125, 0.625, 0.3033], ["Ge", 0.375, 0.875, 0.3033], ["Ge", 0.625, 0.125, 0.3033], ["Ge", 0.875, 0.375, 0.3033], ["Ge", 0.625, 0.625, 0.3033], ["Ge", 0.875, 0.875, 0.3033], ["Ge", 0.0, 0.0, 0.26], ["Ge", 0.25, 0.25, 0.26], ["Ge", 0.0, 0.5, 0.26], ["Ge", 0.25, 0.75, 0.26], ["Ge", 0.5, 0.0, 0.26], ["Ge", 0.75, 0.25, 0.26], ["Ge", 0.5, 0.5, 0.26], ["Ge", 0.75, 0.75, 0.26], ["Ge", 0.125, 0.375, 0.2166], ["Ge", 0.375, 0.125, 0.2166], ["Ge", 0.125, 0.875, 0.2166], ["Ge", 0.375, 0.625, 0.2166], ["Ge", 0.625, 0.375, 0.2166], ["Ge", 0.875, 0.125, 0.2166], ["Ge", 0.625, 0.875, 0.2166], ["Ge", 0.875, 0.625, 0.2166], ["Ge", 0.0, 0.25, 0.1733], ["Ge", 0.25, 0.0, 0.1733], ["Ge", 0.0, 0.75, 0.1733], ["Ge", 0.25, 0.5, 0.1733], ["Ge", 0.5, 0.25, 0.1733], ["Ge", 0.75, 0.0, 0.1733], ["Ge", 0.5, 0.75, 0.1733], ["Ge", 0.75, 0.5, 0.1733], ["Ge", 0.125, 0.125, 0.13], ["Ge", 0.375, 0.375, 0.13], ["Ge", 0.125, 0.625, 0.13], ["Ge", 0.375, 0.875, 0.13], ["Ge", 0.625, 0.125, 0.13], ["Ge", 0.875, 0.375, 0.13], ["Ge", 0.625, 0.625, 0.13], ["Ge", 0.875, 0.875, 0.13], ["Ge", 0.0065, 0.9931, 0.0838], ["Ge", 0.2558, 0.2424, 0.0857], ["Ge", 0.9989, 0.5014, 0.0872], ["Ge", 0.2478, 0.7492, 0.0831], ["Ge", 0.497, 0.0009, 0.0845], ["Ge", 0.7481, 0.2521, 0.0887], ["Ge", 0.4983, 0.5037, 0.0849], ["Ge", 0.7566, 0.7438, 0.0842], ["Ge", 0.121, 0.3697, 0.0473], ["Ge", 0.3635, 0.1129, 0.037], ["Ge", 0.1331, 0.8712, 0.0324], ["Ge", 0.3712, 0.6225, 0.0377], ["Ge", 0.6282, 0.3774, 0.0442], ["Ge", 0.8746, 0.1278, 0.0476], ["Ge", 0.6273, 0.8681, 0.0424], ["Ge", 0.8818, 0.6164, 0.038], ["Ge", 0.9809, 0.2647, 0.0042], ["Ge", 0.2807, 0.9532, 0.9782], ["Ge", 0.0267, 0.7122, 0.9902], ["Ge", 0.2281, 0.4878, 0.9985], ["Ge", 0.5146, 0.2435, 0.0021], ["Ge", 0.7314, 0.024, 0.0055], ["Ge", 0.4856, 0.7681, 0.9943], ["Ge", 0.7692, 0.4697, 0.9971], ["O", 0.8892, 0.6005, 0.6597], ["O", 0.7342, 0.0801, 0.8081], ["Ho", 0.1571, 0.514, 0.907], ["Ho", 0.8878, 0.7187, 0.7919], ["O", 0.5567, 0.5029, 0.6029], ["O", 0.7926, 0.9245, 0.5423], ["O", 0.5407, 0.2631, 0.5583], ["O", 0.3682, 0.8841, 0.4583], ["Ho", 0.0932, 0.6961, 0.6001], ["O", 0.2402, 0.3967, 0.954], ["O", 0.8753, 0.7838, 0.8653], ["Ho", 0.6255, 0.2199, 0.8443], ["O", 0.2402, 0.8333, 0.9422], ["O", 0.3677, 0.5646, 0.7063], ["O", 0.9037, 0.0144, 0.7533], ["O", 0.6556, 0.1314, 0.7304], ["O", 0.4756, 0.701, 0.9453], ["O", 0.8508, 0.9065, 0.4503], ["O", 0.1314, 0.5963, 0.9732], ["O", 0.7808, 0.3942, 0.6026], ["Ho", 0.6351, 0.6774, 0.7304], ["O", 0.2803, 0.073, 0.9455], ["Ho", 0.0622, 0.2526, 0.5015], ["O", 0.7126, 0.1174, 0.8922], ["Ho", 0.2322, 0.2149, 0.6892], ["O", 0.2937, 0.3441, 0.5402], ["O", 0.9175, 0.2679, 0.876], ["Ti", 0.5144, 0.209, 0.7444], ["O", 0.193, 0.0128, 0.7107], ["O", 0.7475, 0.1809, 0.4789], ["O", 0.6358, 0.6286, 0.8725], ["O", 0.8598, 0.3477, 0.9805], ["Ho", 0.1997, 0.359, 0.5982], ["Ho", 0.7806, 0.9568, 0.8557], ["O", 0.6195, 0.893, 0.8818], ["O", 0.4862, 0.3161, 0.9546], ["O", 0.579, 0.2911, 0.6388], ["O", 0.8505, 0.5442, 0.8408], ["O", 0.9605, 0.7444, 0.9426], ["O", 0.0441, 0.2744, 0.5659], ["O", 0.4081, 0.1273, 0.7165], ["O", 0.2311, 0.1928, 0.4741], ["O", 0.6504, 0.5579, 0.6806], ["O", 0.345, 0.3242, 0.6424], ["Ho", 0.3174, 0.8934, 0.5359], ["Ho", 0.8281, 0.9283, 0.6063], ["O", 0.9077, 0.3543, 0.4627], ["O", 0.2357, 0.5679, 0.7856], ["Ho", 0.1159, 0.4061, 0.7789], ["O", 0.0315, 0.1893, 0.9619], ["O", 0.7091, 0.5321, 0.9517], ["Ho", 0.714, 0.0025, 0.4914], ["O", 0.475, 0.2052, 0.7983], ["Ti", 0.9407, 0.422, 0.8637], ["Ho", 0.7042, 0.1807, 0.6681], ["Ho", 0.0719, 0.1603, 0.8446], ["O", 0.0295, 0.511, 0.7348], ["Ho", 0.8467, 0.7359, 0.5257], ["Ti", 0.329, 0.724, 0.91], ["O", 0.3807, 0.3526, 0.4504], ["Ho", 0.1869, 0.9337, 0.6459], ["O", 0.7739, 0.577, 0.7618], ["Ho", 0.2574, 0.5193, 0.5151], ["O", 0.8258, 0.1171, 0.6238], ["O", 0.4503, 0.9307, 0.7948], ["O", 0.1827, 0.5418, 0.5757], ["O", 0.0205, 0.7591, 0.7419], ["Ho", 0.0844, 0.9407, 0.7613], ["Ho", 0.4802, 0.4544, 0.6658], ["Ti", 0.5477, 0.8889, 0.6568], ["Ho", 0.3758, 0.9324, 0.7311], ["O", 0.3499, 0.5607, 0.9028], ["O", 0.194, 0.8461, 0.5832], ["Ho", 0.5377, 0.5082, 0.9154], ["O", 0.4661, 0.1275, 0.884], ["O", 0.3886, 0.8776, 0.6608], ["Ho", 0.5749, 0.0239, 0.9247], ["Ho", 0.4309, 0.1549, 0.6119], ["O", 0.2515, 0.8027, 0.7538], ["Ho", 0.6718, 0.5021, 0.8179], ["O", 0.4573, 0.542, 0.4874], ["O", 0.2593, 0.3379, 0.7454], ["O", 0.1112, 0.4417, 0.4831], ["O", 0.0643, 0.8102, 0.8195], ["O", 0.3708, 0.0737, 0.5532], ["O", 0.9577, 0.5016, 0.9103], ["Ho", 0.8155, 0.6405, 0.9029], ["Ho", 0.5522, 0.7813, 0.8347], ["O", 0.9864, 0.9175, 0.6442], ["Ho", 0.1786, 0.6469, 0.7208], ["O", 0.8321, 0.2925, 0.7001], ["O", 0.4618, 0.7973, 0.5503], ["Ho", 0.3926, 0.4777, 0.7617], ["O", 0.4389, 0.9144, 0.978], ["O", 0.9656, 0.0225, 0.8818], ["O", 0.2409, 0.2159, 0.8642], ["O", 0.7895, 0.7908, 0.7269], ["O", 0.093, 0.4331, 0.8486], ["O", 0.6176, 0.1271, 0.9855], ["Ho", 0.879, 0.1421, 0.9254], ["Ho", 0.0421, 0.8391, 0.8877], ["Ho", 0.7362, 0.6133, 0.6187], ["O", 0.908, 0.7407, 0.5878], ["O", 0.9399, 0.6098, 0.4889], ["O", 0.0908, 0.3034, 0.6522], ["O", 0.5316, 0.6129, 0.786], ["O", 0.5737, 0.04, 0.6421], ["O", 0.711, 0.6356, 0.552], ["Ho", 0.7192, 0.9527, 0.7547], ["O", 0.7784, 0.9894, 0.956], ["Ho", 0.4078, 0.2128, 0.5117], ["O", 0.1309, 0.7286, 0.6631], ["Ho", 0.5601, 0.6785, 0.5189], ["Ti", 0.6245, 0.3648, 0.5911], ["Ho", 0.3599, 0.0793, 0.8299], ["Ho", 0.2369, 0.7368, 0.8163], ["Ho", 0.9326, 0.2732, 0.6182], ["O", 0.5155, 0.3596, 0.7254], ["O", 0.0046, 0.2537, 0.7914], ["O", 0.5763, 0.3952, 0.8652], ["O", 0.7217, 0.8247, 0.8044], ["Ho", 0.8367, 0.2039, 0.7654], ["O", 0.175, 0.6918, 0.8834], ["O", 0.6828, 0.8084, 0.6349], ["O", 0.5661, 0.8716, 0.7129], ["Ho", 0.9358, 0.7731, 0.684], ["O", 0.2619, 0.1044, 0.6341], ["O", 0.6875, 0.7735, 0.4791], ["O", 0.7242, 0.3263, 0.799], ["Ho", 0.3287, 0.2338, 0.9214], ["O", 0.0021, 0.0803, 0.4788], ["O", 0.2415, 0.7146, 0.4908], ["O", 0.375, 0.7901, 0.8631], ["O", 0.5246, 0.0547, 0.4784], ["Ho", 0.8543, 0.4828, 0.7095], ["O", 0.1795, 0.0317, 0.8112]]}, "definitions": "The barrier for holes is the channel's valence edge less the insulator's, and that for electrons is the insulator's conduction edge less the channel's. By our own rule, the glass's valence edge passes over one filled level for every 20 anions, which in oxides usually puts it 0.2 to 0.7 eV under the highest, and with nitrogen can put it further. Its conduction edge passes over up to as many empty levels that are spread over fewer than ten atoms.", "run_times": ["r²SCAN and HSE06 on the channel's crystal in our DFT code (8 atoms): 44 s on 16 vCPUs (Intel Xeon).", "melt, quench and vibrations of the glass with PET-MAD, 6 runs (102 atoms): 1,034 to 1,215 s each on 4 vCPUs (Intel Xeon).", "r²SCAN relaxation of the glass in our DFT code, 6 runs (102 atoms): 118 to 416 s each on 16 vCPUs (AMD EPYC, Intel Xeon).", "levels of the glass in our DFT code, once with HSE06 and twice with dielectric-dependent PBE0, 6 runs (102 atoms): 356 to 651 s each on 16 vCPUs (AMD EPYC, Intel Xeon).", "melt and quench of the insulator on the channel with PET-MAD, 10 runs (224 atoms): 437 to 1,447 s each on 16 vCPUs (AMD EPYC, Intel Xeon).", "r²SCAN relaxation of the stack in our DFT code, 10 runs (224 atoms): 408 to 988 s each on 16 vCPUs (AMD EPYC, Intel Xeon)."]}